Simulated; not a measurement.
{"formula": "Hf2Co2Sn", "space_group": "P4/mbm", "property": "relaxed structure and formation energy", "method": {"name": "r²SCAN", "program": "dft", "known_error": "On magnetic metals in our tests, it missed measured formation enthalpies by 0.08 eV per atom and volumes by 2% on average. Its competing phases and elements may have used any of our builds. Put on one zero, their energies agreed within 0.13 meV per atom in nine of ten, but about one magnetic run in fifty ended in another state."}, "notes": ["A learned potential took the relaxation's first steps, and DFT finished it. No distortion of lower symmetry was looked for, except any that an order of spins or orbitals brings, so the crystal may be unstable against one.", "The values with spin–orbit coupling rest on a further run, with no atom moved and the spins started along c. All the others leave it out.", "The hull is built from a list of measured and predicted phases of these elements, in the same method. Most of those were relaxed by a learned potential and then loosely by DFT, which in a few left the potential's cell as it was.", "In our tests the cohesive energies of 22 transition metals missed by 0.4 eV per atom on average, and a compound carries its elements' errors in proportion.", "The states at the Fermi level are averaged over about 0.1 eV.", "The formation energy is relative to hcp Hf, ferromagnetic fcc Co (lower in r²SCAN than its usual form) and grey Sn.", "Our list of phases has no other structure of this formula, so none was compared.", "r²SCAN puts the magnetic metals Cr, Fe and Co too low in energy beside many of their compounds, so one that has been made can seem unstable, most of all where that element is among its competing phases. In our tests, the formation energies of CoSb, Co₂P, Zr₂Co, HfCo₂, FeGe, FeSi and Cr₃Si lay about 0.1 to 0.2 eV per atom above measured ones, but those of Pt's alloys with Cr or Fe (CrPt₃, FePt, FePt₃ and Fe₃Pt) lay about as far below. r²SCAN puts grey tin, the reference for Sn, about 0.1 eV per atom too far below white tin, the metal (against the real difference in Mehl et al., arXiv:2010.07168). So a metal's formation energy can be about 0.1 eV too high for each Sn atom, as our fit to measured intermetallics also finds, with a wide scatter. That changes its energy above the hull only where elemental Sn is a competing phase.", "r²SCAN can give a metal moments that are too large, or that the real one lacks, and can choose the wrong order."], "structure": {"cell": {"a": 7.106, "c": 3.351}, "sites": [["Hf", "4g", 0.1711, 0.6711, 0], ["Co", "4h", 0.38, 0.88, 0.5], ["Sn", "2b", 0, 0, 0.5]], "relaxed_in": "r²SCAN", "before_relaxation": {"source": "a calculated one from the Alexandria database", "space_group": "P4/mbm", "cell": {"a": 7.146, "c": 3.272}, "sites": [["Hf", "4g", 0.164, 0.664, 0], ["Co", "4h", 0.3708, 0.8708, 0.5], ["Sn", "2b", 0, 0, 0.5]]}}, "values": {"formation_energy_eV_per_atom": -0.374, "energy_above_hull_meV_per_atom": 33, "cohesive_energy_eV_per_atom": 5.46, "band_gap_eV": 0.0, "states_at_fermi_level_per_eV_per_atom": 0.24, "unenhanced_sommerfeld_coefficient_mJ_per_K2_per_mol_of_atoms": 0.56, "density_g_per_cm3": 11.65, "volume_Å3_per_atom": 16.92, "magnetic_order": "antiferromagnetic", "kind_of_order_is_decided_in_this_method": true, "net_moment_μB_per_formula_unit": 0.0, "formation_energy_with_spin_orbit_eV_per_atom": -0.377, "band_gap_with_spin_orbit_eV": 0.0, "states_at_fermi_level_with_spin_orbit_per_eV_per_atom": 0.24, "dimensions_of_bonding": 3, "is_polar": false, "nearest_neighbours_Å": {"Co–Co": 2.41, "Hf–Co": 2.69, "Co–Sn": 2.83}, "neighbours": {"Hf": "6 Co at 2.69 Å, 4 Sn at 3.12 Å and 3 Hf (2 at 3.35 and 1 at 3.44 Å)", "Co": "1 Co at 2.41 Å, 6 Hf at 2.69 Å and 2 Sn at 2.83 Å", "Sn": "4 Co at 2.83 Å, 8 Hf at 3.12 Å and 2 Sn at 3.35 Å"}, "lowest_mixture_of_other_formulas": [{"formula": "Co2HfSn", "space_group": "Fm-3m", "share_of_atoms": 0.444, "formation_energy_eV_per_atom": -0.39, "structure_is_from": "the Materials Project"}, {"formula": "HfCo", "space_group": "Pm-3m", "share_of_atoms": 0.356, "formation_energy_eV_per_atom": -0.412, "structure_is_from": "the Materials Project"}, {"formula": "Hf5Sn4", "space_group": "P6_3/mcm", "share_of_atoms": 0.2, "formation_energy_eV_per_atom": -0.436, "structure_is_from": "the Materials Project"}], "energy_above_that_mixture_meV_per_atom": 33}, "notes_on_the_results": {"notes": ["The relaxed crystal is itself among the listed phases, one built by analogy.", "Its electrons could fill whole bands, but these overlap the next by at least 1.40 eV."]}, "run_times": {"relaxation_and_ground_state": ["The learned potential PET-OMat, first guess at the structure, which DFT may not use (10 atoms): 10 s on 4 vCPUs (Intel Xeon).", "r²SCAN single point, 14 runs (10 atoms): from 15 s (256 k-points, light settings) to 2.0 min (256 k-points, spin-polarised, light settings) on 4 vCPUs (Intel Xeon), summing to 10 min.", "r²SCAN single point, 11 runs (spin-polarised): from 12 s (20 atoms, 128 k-points, light settings) to 55 s (20 atoms, 160 k-points, light settings) on 16 vCPUs, summing to 6.8 min.", "r²SCAN relaxation, 5 runs (spin-polarised): from 14 s (10 atoms, 224 k-points, 5 steps) to 2.7 min (20 atoms, 108 k-points, 10 steps) on 16 vCPUs, summing to 4.7 min.", "r²SCAN single point with band energies (10 atoms, 500 k-points, bands at 216 k-points, spin-polarised): 50 s on 16 vCPUs (AMD EPYC).", "r²SCAN single point with density of states (10 atoms, 108 k-points, 864-point k-mesh for the density of states, spin-polarised): 17 s on 16 vCPUs (Intel Xeon).", "r²SCAN+SOC single point with density of states (10 atoms, 108 k-points, 864-point k-mesh for the density of states): 64 s on 16 vCPUs (Intel Xeon).", "Together these used 4.3 vCPU-hours."]}}